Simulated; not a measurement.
{"formula": "Li2ZnSnSe4", "space_group": "Pc", "property": "surface energy and band edges", "of": {"face": "(0 1 1)", "terminations": ["LiSe, with ZnSe at 0.45 Å beneath it as cut", "Se, with Li at 0.09 Å beneath it as cut"]}, "method": {"name": "r²SCAN on a slab", "program": "dft"}, "notes": ["The cut breaks 5.4 Li–Se (2.54 to 2.59 Å) and 2.7 Zn–Se (2.46 to 2.47 Å) bonds per nm², for the two new faces together.", "The slab's two sides differ, so its energy and stress are their means, and any pair of numbers is in the order of the terminations.", "The slab is bare and stoichiometric. A learned potential (PET-OMat) chose its cut.", "The values leave out spin–orbit coupling.", "The remaining notes are on the crystal's structure and ground state.", "The gap in r²SCAN is typically 20 to 30% too narrow, by our tests."], "caution": "Some of these results are doubtful; see the notes after them.", "structure": {"cell": {"a": 6.732, "b": 7.068, "c": 10.738, "beta": 128.78}, "sites": [["Li", "2a", 0, 0.1598, 0], ["Li", "2a", 0.2534, 0.335, 0.755], ["Zn", "2a", 0.7475, 0.3249, 0.2509], ["Sn", "2a", 0.4995, 0.1729, 0.5028], ["Se", "2a", 0.1166, 0.1822, 0.4982], ["Se", "2a", 0.382, 0.3277, 0.2515], ["Se", "2a", 0.6275, 0.1673, 0.0086], ["Se", "2a", 0.8689, 0.3455, 0.7507]], "relaxed_in": "r²SCAN", "starting_structure": "a measured one from the Crystallography Open Database", "slab": {"atoms": 48, "thickness_A": 16.2, "surface_cell": {"a": 6.73, "b": 10.96, "gamma": 90.0}}}, "values": {"mean_surface_energy_J_per_m2": null, "ionisation_energy_eV": null, "electron_affinity_eV": null}, "ground_state": {"method": "r²SCAN", "program": "dft", "energy_above_hull_meV_per_atom": 0, "magnetic_order": "none"}, "notes_on_the_results": {"notes": ["As cut, the slab has an electric field inside, from a polar cut or from charge that passes between its sides, and it wasn't relaxed. Another termination of this face needn't have one. Such a field tilts a slab's levels, and makes its energy depend on its thickness. So its figures are unreliable, and none is given as a value."], "on_the_method": {"known_error": "None applies, since it gives no value."}}, "run_times": {"this_property": ["The learned potential PET-OMat, first guess at the structure, which DFT may not use (16 atoms): 8 s on 4 vCPUs (Intel Xeon).", "The learned potential PET-OMat, screening and relaxations of candidate slabs, 5 runs (at most 128 atoms): from 68 s (1 face) to 17 min (16 faces) on 16 vCPUs, summing to 23 min.", "r²SCAN relaxation in a fixed cell (32 atoms, 6 k-points, cell with vacuum, 4 steps): 3.4 min on 4 vCPUs (AMD EPYC 7R43).", "r²SCAN relaxation in a fixed cell (48 atoms, 6 k-points, cell with vacuum, 5 steps): 17 s on 16 vCPUs (AMD EPYC).", "r²SCAN single point, 7 runs: from 16 s (16 atoms, 36 k-points) to 53 s (32 atoms, 9 k-points, cell with vacuum) on 4 vCPUs, summing to 3.7 min.", "r²SCAN single point, 14 runs: from 18 s (48 atoms, 6 k-points, cell with vacuum) to 3.6 min (48 atoms, 48 k-points, cell with vacuum) on 16 vCPUs, summing to 22 min.", "r²SCAN single point with band energies (48 atoms, 9 k-points, bands at 20 k-points, cell with vacuum): 2.2 min on 16 vCPUs (Intel Xeon).", "r²SCAN single point with band energies, 2 runs (16 atoms, bands at 1 k-point): 22 s (3×3×3 k-mesh) and 37 s (36 k-points) on 4 vCPUs (Intel Xeon).", "HSE06 single point with band energies (16 atoms, 36 k-points, bands at 3 k-points): 1.9 min on 16 vCPUs (Intel Xeon).", "HSE06 single point (32 atoms, 4 k-points, cell with vacuum): 95 s on 16 vCPUs (Intel Xeon).", "Together these used 14 vCPU-hours.", "These runs were for 7 cuts of its faces together."]}}